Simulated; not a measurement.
{"formula": "C18H12Dy2O14", "space_group": "P-1", "property": "relaxed structure and formation energy", "method": {"name": "r²SCAN+rVV10", "program": "our DFT code", "known_error": "On molecular and organic crystals with hydrogen in our tests, none with a Hubbard U, it put 14 formation energies 0.1 eV per atom below their measured enthalpies, and made volumes 5% too small, on average. Its competing phases and elements may have used any of our builds. Put on one zero, their energies agreed within 0.13 meV per atom in nine of ten, but about one magnetic run in fifty ended in another state."}, "notes": ["The hull is built from a list of measured and predicted phases of these elements, in the same method. Most of those were relaxed by a learned potential and then loosely by DFT, which in a few left the potential's cell as it was.", "The formation energy leaves out zero-point energy, which matters with so much hydrogen.", "An organic compound can lie far above the hull and still keep, since its bonds change only over high barriers.", "The groups are judged by their atoms' distances, and leave out bonds to metals.", "A label such as H1 counts that element's sites, in the structure's order.", "Our list of phases has no other structure of this formula, so none was compared.", "Dy is calculated as trivalent, with its 4f electrons held in the core, so their moment and levels are left out. Its PAW file is pslibrary's, regenerated with an added f projector that was set by agreement with VASP.", "Holding 4f in the core leaves false steps in formation energy from one lanthanide to the next. In our tests against measurement, and relative to La₂O₃, the sesquioxides in plain r²SCAN are bound too weakly by 0.4 eV for each Pr, 0.25 for Nd and 0.1 for Sm, and too strongly by up to 0.1 for Tb to Er and 0.2 for Tm. Gd's and Lu's, with 4f in the valence, are 0.15 and 0.2 too weak on that scale. The steps are smaller in alloys. The energy above the hull mostly cancels these steps. A frozen 4f shell overstates the lanthanides' contraction. In our r²SCAN tests against measured cells, insulators' volumes were typically 2% too large with Pr or Nd and 1 to 2% too small with Dy to Tm, against 0.5% too large with Y, La or Lu.", "The gap in r²SCAN+rVV10 is usually too narrow, but the 4f levels that are left out, above all Pr's and Tb's, can really lie inside a wide gap, and make the real one narrower still."], "values": {"formation_energy_eV_per_atom": -0.992, "energy_above_hull_meV_per_atom": 135, "band_gap_eV": 3.23, "gap_is_direct": false, "least_direct_gap_eV": 3.26, "density_g_per_cm3": 2.64, "volume_Å3_per_atom": 10.61, "magnetic_order_without_4f_moments": "none", "covalent_groups_of_non_metals_per_formula_unit": {"C8H4O4": 2, "H2O": 2, "C2O4": 1}, "dimensions_of_bonding": 3, "is_polar": false, "nearest_neighbours_Å": {"H–O": 0.98, "H–C": 1.08, "C–O": 1.25, "C–C": 1.38, "Dy–O": 2.23}, "neighbours": {"Dy": "8 O at 2.23 to 2.58 Å [distorted DyO₈ triangular dodecahedron]", "H1, H2, H3 and H5": "1 C at 1.08 Å", "H4 and H6": "1 O at 0.98 Å, facing 1 O at 1.71 Å (O–H···O 172 to 178°)", "C1 and C7": "3 C at 1.40 to 1.49 Å", "C2, C4, C6 and C9": "1 H at 1.08 Å and 2 C at 1.38 to 1.40 Å (C–C–C 119 to 120°)", "C3, C5 and C8": "2 O at 1.25 to 1.27 Å (119 to 127° apart) and 1 C at 1.48 to 1.55 Å", "O1": "1 C at 1.27 Å and 2 Dy at 2.37 and 2.58 Å", "O2, O3, O4, O5 and O7": "1 C at 1.25 to 1.27 Å and 1 Dy at 2.23 to 2.36 Å", "O6": "2 H at 0.98 Å (109° apart) and 1 Dy at 2.31 Å"}, "shortest_distances_of_other_pairs_Å": {"Dy–C": 2.83}, "lowest_mixture_of_other_formulas": [{"formula": "H2O", "space_group": "R-3", "share_of_atoms": 0.359, "formation_energy_eV_per_atom": -1.067, "structure_is_from": "the Materials Project"}, {"formula": "C", "share_of_atoms": 0.337}, {"formula": "Dy2(CO3)3", "space_group": "I2_13", "share_of_atoms": 0.152, "formation_energy_eV_per_atom": -2.484, "structure_is_by_analogy": true}, {"formula": "Dy(CO3)(OH)", "space_group": "P2_12_12_1", "share_of_atoms": 0.152, "formation_energy_eV_per_atom": -2.412, "structure_is_by_analogy": true}], "energy_above_that_mixture_meV_per_atom": 135}, "measured": ["Measured at an unlisted temperature: a = 7.113 Å, b = 7.602 Å, c = 10.232 Å, α = 75.34°, β = 71.20° and γ = 87.88° (Zeitschrift für Kristallographie - New Crystal Structures 224, 483, 2009; COD 8102457). The relaxed volume is 3.6% smaller. In the measured cell, the relaxed fractional coordinates put every atom but H within 0.13 Å of its measured place, and every H within 0.30 Å. A measured place of H is often rough, above all where it was found with X-rays, which hardly see H and put it too near the atom that it is bonded to.", "Measured: volume 11.00 Å³/atom (293 K, diffraction)."], "structure": {"cell": {"a": 7.028, "b": 7.487, "c": 10.1, "alpha": 75.06, "beta": 72.07, "gamma": 87.9}, "sites": [["Dy", "2i", 0.1862, 0.2844, 0.487], ["H", "2i", 0.2243, 0.4154, 0.1509], ["H", "2i", 0.1895, 0.8028, 0.0857], ["H", "2i", 0.3384, 0.3924, 0.8994], ["H", "2i", 0.2774, 0.6619, 0.3271], ["H", "2i", 0.4387, 0.8069, 0.8494], ["H", "2i", 0.4922, 0.5869, 0.3286], ["C", "2i", 0.0651, 0.4893, 0.8575], ["C", "2i", 0.126, 0.4508, 0.0851], ["C", "2i", 0.1296, 0.464, 0.7095], ["C", "2i", 0.1905, 0.4395, 0.9436], ["C", "2i", 0.2124, 0.9886, 0.2761], ["C", "2i", 0.3264, 0.8879, 0.0478], ["C", "2i", 0.3602, 0.9971, 0.1322], ["C", "2i", 0.419, 0.9286, 0.5569], ["C", "2i", 0.4655, 0.89, 0.916], ["O", "2i", 0.0354, 0.5326, 0.6205], ["O", "2i", 0.1142, 0.8358, 0.3437], ["O", "2i", 0.1961, 0.1278, 0.3246], ["O", "2i", 0.25, 0.9878, 0.6053], ["O", "2i", 0.2719, 0.3587, 0.675], ["O", "2i", 0.3578, 0.5517, 0.3309], ["O", "2i", 0.4722, 0.7655, 0.5908]], "relaxed_in": "r²SCAN+rVV10", "before_relaxation": {"source": "a measured one from the Crystallography Open Database", "space_group": "P-1", "cell": {"a": 7.113, "b": 7.602, "c": 10.232, "alpha": 75.34, "beta": 71.2, "gamma": 87.88}, "sites": [["Dy", "2i", 0.1859, 0.28, 0.4863], ["H", "2i", 0.2016, 0.3956, 0.1389], ["H", "2i", 0.216, 0.812, 0.0822], ["H", "2i", 0.3003, 0.3778, 0.9053], ["H", "2i", 0.3008, 0.6448, 0.3326], ["H", "2i", 0.4475, 0.8193, 0.8615], ["H", "2i", 0.479, 0.5729, 0.3358], ["C", "2i", 0.0602, 0.4887, 0.8583], ["C", "2i", 0.1204, 0.4377, 0.0833], ["C", "2i", 0.1201, 0.4662, 0.7101], ["C", "2i", 0.1793, 0.427, 0.9433], ["C", "2i", 0.2141, 0.9839, 0.2778], ["C", "2i", 0.3306, 0.8873, 0.0492], ["C", "2i", 0.3615, 0.9937, 0.1331], ["C", "2i", 0.4192, 0.9301, 0.5568], ["C", "2i", 0.4686, 0.892, 0.9166], ["O", "2i", 0.026, 0.5361, 0.6253], ["O", "2i", 0.1163, 0.8345, 0.3441], ["O", "2i", 0.1987, 0.1211, 0.3257], ["O", "2i", 0.2512, 0.9888, 0.6047], ["O", "2i", 0.2598, 0.3629, 0.6727], ["O", "2i", 0.3632, 0.547, 0.3368], ["O", "2i", 0.4724, 0.7709, 0.5912]]}}, "notes_on_the_results": {"notes": ["DFT reaches this structure both by itself and after a learned potential has taken the relaxation's first steps. No distortion of lower symmetry was looked for, except any that an order of spins or orbitals brings, so the crystal may be unstable against one.", "Through its 8 O, Dy shares an edge with 1 Dy. That count leaves out C.", "The formation energy is relative to hcp Dy (taken without spin, though weak 5d moments would lower that metal by about 20 meV per atom in r²SCAN with 4f frozen), H₂ molecules, graphite and O₂ molecules.", "No moments survive from a start with parallel spins.", "The band gap is indirect, from the zone-boundary point k = (0, 0.5, 0.5) to the zone-boundary point k = (0.5, −0.5, 0). The least direct gap lies at the zone-boundary point k = (0.5, −0.5, 0). Here k is in the reciprocal axes of the conventional cell."]}, "run_times": {"relaxation_and_ground_state": ["The learned potential PET-OMat, first guess at the structure, which DFT may not use (46 atoms): 24 s on 4 vCPUs (AMD EPYC).", "Our DFT code, r²SCAN+rVV10 single point, 3 runs (46 atoms): from 16 s (24 k-points, spin-polarised) to 22 s (84 k-points) on 16 vCPUs (AMD EPYC), summing to 55 s.", "Our DFT code, r²SCAN+rVV10 relaxation, 2 runs (46 atoms): 23 s (12 k-points, 9 steps) and 27 s (24 k-points, 10 steps) on 16 vCPUs (AMD EPYC).", "Our DFT code, r²SCAN+rVV10 single point with band energies, 2 runs (46 atoms, 24 k-points): 18 s (bands at 59 k-points) and 25 s (bands at 108 k-points) on 16 vCPUs (AMD EPYC).", "Together these used 41 vCPU-minutes."]}}